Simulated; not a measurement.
{"formula": "Cu2CdGeSe4", "space_group": "I-42m", "property": "point defect", "of": {"defect": "N on Se's site"}, "method": {"name": "r²SCAN supercell at one k-point, searched from several starting structures in PBEsol, corrected for its size, and set against HSE06's band edges", "program": "VASP 6.6.1, with our DFT code for the band edges and the permittivity, and pydefect 0.10.1 for the correction", "known_error": "Twenty-four acceptors' levels were 0.26 eV from measured ones on average, and mostly too deep; formation energies were 0.5 eV off for Schottky and Frenkel pairs, nearly all in halides, and a like calculation of neutral oxygen vacancies was 0.8 eV off."}, "notes": ["N₂ is taken as no richer than at 1000 K and 1 bar, and all else is at 0 K.", "Only the nearest neighbours are listed, so longer bonds may be left out.", "The remaining notes are on the crystal's structure and ground state.", "r²SCAN puts Cu's and Ag's filled d levels too high, so such a compound's gap is typically 0.6 to 1.1 eV too narrow, and can close."], "caution": "Some of these results are doubtful; see the notes after them.", "values": {"host_band_gap_eV": 0.85, "stable_charges": [0, -1], "transition_levels": [{"charges": "0/-1", "above_valence_band_eV": 0.05, "below_conduction_band_eV": 0.8, "kind": "shallow acceptor"}], "formation_energy_with_fermi_level_at_valence_band_top_eV": {"0": 3.14, "-1": 3.19}, "formation_energy_with_fermi_level_in_mid_gap_eV": 2.77, "growth_for_these_energies": {"favours_the_defect": "most", "chemical_potentials_from_elements_at_0_K_eV": {"N": -1.03, "Se": -0.48}, "in_equilibrium_with": ["elemental Ge", "N₂ gas at 1000 K and 1 bar", "solid GeSe₂ from the Materials Project"]}}, "structure": {"cell": {"a": 5.773, "c": 11.081}, "sites": [["Cu", "4d", 0, 0.5, 0.25], ["Cd", "2a", 0, 0, 0], ["Ge", "2b", 0, 0, 0.5], ["Se", "8i", 0.2307, 0.2307, 0.3648]], "relaxed_in": "r²SCAN", "starting_structure": "a calculated one from the Materials Project"}, "ground_state": {"method": "r²SCAN", "program": "our DFT code", "energy_above_hull_meV_per_atom": 3, "magnetic_order": "none"}, "notes_on_the_results": {"notes": ["Charges from +1 to −1 were calculated, in a supercell of 48 atoms whose images lie 10.7 Å apart. There, at one mean-value k-point, away from Γ, VASP relaxed seven defect structures with PBEsol, and then, with r²SCAN, the best at each charge that the defect held. A relaxation stops, often at its first step in the second functional, once it is predicted to gain under 4 meV more in the first or 8 meV in the second, and that gain is counted. One that runs out of steps may have up to 50 meV left. The size correction (after Kumagai and Oba) uses a static permittivity of 13.2 to 13.5 by axis, from our DFT code's perturbation theory with r²SCAN. That functional gives this crystal a direct gap of only 0.16 eV, so the permittivity is a rough one, from a coarse k-mesh that avoids the points of high symmetry.", "Aligned by the mean electrostatic potential, HSE06's valence-band top lies 0.52 eV below r²SCAN's, and its conduction-band bottom 0.16 eV above r²SCAN's, whose gap is 0.17 eV with the supercell's settings. Unless it is said below, a deep level stays put while those edges move, so its depth changes by that edge's shift.", "The level (0/−1) is shallow: no deeper state of its hole was found by a search that began in PBEsol, and a hydrogen-like model with a calculated band mass of 0.65 free-electron masses binds it by roughly 0.05 eV.", "At a charge of −1, it has 1 Ge at 1.84 Å, 2 Cu at 1.95 Å and 1 Cd at 2.23 Å, where Se had 2 Cu at 2.41 Å, 1 Ge at 2.41 Å and 1 Cd at 2.66 Å.", "These energies put the crystal 3 meV per atom above its competing phases of other formulas, which is within the functional's error, so it is taken as level with them, which narrows the chemical potentials' range or fixes them.", "The remaining notes are on the crystal's structure and ground state.", "An estimate puts this formula's other structure higher. It rests on a stored DFT result in our DFT code's r²SCAN+rVV10, shifted by a fit to the scale of our DFT code's r²SCAN. Only the shift depends on a structure that a learned potential relaxed."]}, "run_times": {"this_property": ["Our DFT code, r²SCAN single point (8 atoms, 75 k-points): 8 s on 4 vCPUs (AMD EPYC).", "Our DFT code, HSE06 single point with band energies, 2 runs (8 atoms, 75 k-points): 41 s (bands at 1 k-point) and 57 s (bands at 3 k-points) on 16 vCPUs (AMD EPYC).", "Our DFT code, HSE06 single point (8 atoms, 75 k-points): 34 s on 16 vCPUs (AMD EPYC).", "Our DFT code, r²SCAN single point with band energies (8 atoms, 5×5×5 k-mesh, bands at 4 k-points): 15 s on 4 vCPUs (AMD EPYC).", "Our DFT code, r²SCAN DFPT permittivity and Born charges with their ground state (8 atoms, 75 k-points): 18 min on 4 vCPUs (AMD EPYC).", "Our DFT code, r²SCAN DFPT Γ-point phonons with their ground state (8 atoms, 75 k-points): 13 min on 16 vCPUs (AMD EPYC).", "pydefect, finite-size charge corrections, 6 runs: 2 s each on 4 vCPUs (AMD EPYC), summing to 12 s.", "Its runs, timed or not, include those on the perfect crystal, and any on an element, but not those behind its hull of competing phases."]}}